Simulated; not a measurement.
{"formula": "In4As3Te", "space_group": "I-42m", "property": "relaxed structure and formation energy", "method": {"name": "r²SCAN+rVV10", "program": "dft", "known_error": "On compounds with a large volume per atom in our tests, it missed measured formation enthalpies by 0.06 eV per atom and volumes by 1.7% on average. Its competing phases and elements may have used any of our builds. Put on one zero, their energies agreed within 0.13 meV per atom in nine of ten, but about one magnetic run in fifty ended in another state."}, "notes": ["A learned potential took the relaxation's first steps, and DFT finished it. No distortion of lower symmetry was looked for, except any that an order of spins or orbitals brings, so the crystal may be unstable against one.", "The values with spin–orbit coupling rest on a further run, with no atom moved. All the others leave it out.", "The hull is built from a list of measured and predicted phases of these elements, in the same method. Most of those were relaxed by a learned potential and then loosely by DFT, which in a few left the potential's cell as it was.", "The states at the Fermi level are averaged over about 0.1 eV.", "A label such as As1 counts that element's sites, in the structure's order.", "The formation energy is relative to fcc In, grey As and trigonal Te.", "Our list of phases has no other structure of this formula, so none was compared."], "structure": {"cell": {"a": 6.282, "c": 12.569}, "sites": [["In", "8i", 0.2311, 0.2311, 0.134], ["As", "2a", 0, 0, 0], ["As", "4d", 0, 0.5, 0.25], ["Te", "2b", 0, 0, 0.5]], "relaxed_in": "r²SCAN+rVV10", "before_relaxation": {"source": "a calculated one from the Alexandria database", "space_group": "I-42m", "cell": {"a": 6.391, "c": 12.785}, "sites": [["In", "8i", 0.2323, 0.2323, 0.1331], ["As", "2a", 0, 0, 0], ["As", "4d", 0, 0.5, 0.25], ["Te", "2b", 0, 0, 0.5]]}}, "values": {"formation_energy_eV_per_atom": -0.271, "energy_above_hull_meV_per_atom": 109, "cohesive_energy_eV_per_atom": 3.06, "band_gap_eV": 0.0, "states_at_fermi_level_per_eV_per_atom": 0.3, "unenhanced_sommerfeld_coefficient_mJ_per_K2_per_mol_of_atoms": 0.71, "density_g_per_cm3": 5.43, "volume_Å3_per_atom": 31.0, "magnetic_order": "none", "formation_energy_with_spin_orbit_eV_per_atom": -0.27, "band_gap_with_spin_orbit_eV": 0.0, "states_at_fermi_level_with_spin_orbit_per_eV_per_atom": 0.3, "dimensions_of_bonding": 3, "is_polar": false, "nearest_neighbours_Å": {"In–As": 2.66, "In–Te": 2.92}, "neighbours": {"In": "3 As at 2.66 Å and 1 Te at 2.92 Å [InAs₃Te tetrahedron, angles 105 to 113°]", "As1": "4 In at 2.66 Å", "As2": "4 In at 2.66 Å", "Te": "4 In at 2.92 Å"}, "lowest_mixture_of_other_formulas": [{"formula": "InAs", "space_group": "F-43m", "share_of_atoms": 0.75, "formation_energy_eV_per_atom": -0.36, "structure_is_from": "the Materials Project"}, {"formula": "InTe", "space_group": "R3m", "share_of_atoms": 0.25, "formation_energy_eV_per_atom": -0.439, "structure_is_by_analogy": true}], "energy_above_that_mixture_meV_per_atom": 109}, "notes_on_the_results": {"notes": ["Through its 3 As and 1 Te, In shares corners with 12 In (In–As/Te–In 101 to 114°).", "No moments survive from a start with parallel spins."]}, "run_times": {"relaxation_and_ground_state": ["The learned potential PET-MAD, first guess at the structure, which DFT may not use (8 atoms): 10 s on 4 vCPUs (AMD EPYC).", "r²SCAN+rVV10 single point, 4 runs (8 atoms): from 13 s (147 k-points, light settings) to 21 s (392 k-points) on 4 vCPUs (AMD EPYC), summing to 67 s.", "r²SCAN+rVV10 relaxation (8 atoms, 147 k-points, 4 steps): 10 s on 16 vCPUs (AMD EPYC).", "r²SCAN+rVV10 single point with band energies (8 atoms, 200 k-points, bands at 102 k-points): 17 s on 16 vCPUs (AMD EPYC).", "r²SCAN+rVV10 single point with density of states (8 atoms, 75 k-points, 600-point k-mesh for the density of states): 23 s on 4 vCPUs (AMD EPYC).", "r²SCAN+rVV10+SOC single point with density of states (8 atoms, 75 k-points, 600-point k-mesh for the density of states): 26 s on 16 vCPUs (AMD EPYC).", "Together these used 21 vCPU-minutes."]}}